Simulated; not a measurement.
{"material": "amorphous SiO₂/largely crystalline HfO₂ with an oxide layer of 75% Ca and 25% Zr", "family": "dipole layers between amorphous silica and largely crystalline hafnia", "design": {"dopant": "Ca", "codopant": "Zr", "share": 25}, "added_cations_1e14_per_cm2": {"Ca": 5.44, "Zr": 1.81}, "method": "Learned potentials made this structure. NEP89 quenched the two films, and PET-MAD relaxed them, and then, with every mass set to 25 u, melted the middle of the stack at 5000 K, held it at 3200 K for 4.5 ps, cooled it to 1400 K in 9 ps and then to 100 K, and relaxed it. r²SCAN at 500 eV (PAW, Γ point, dipole correction) then relaxed it for up to 12 steps, towards 0.12 eV/Å. Atoms tagged 0 stayed where the potentials put them, and those tagged 2 moved as one body. The undoped stacks' and crystalline oxides' values were calculated beforehand in the DFT code, with the same PAW files. A threshold shift is the vacuum step of a blank, which is the same stack with a layer of HfO₂, less this stack's.", "check_against_measurements": "This method missed its check: for six elements, differences between mean shifts were 0.32 V off, where 0.25 was allowed and predicting no change gives 0.44. That supports a large change's direction, and not its size. The other quantities are unchecked. No measured shift was compared for Ca. No measured shift was compared for Zr.", "limits": "There is no silicon channel, gate metal or fixed charge, and the layer was put at the interface by hand. The potentials have no explicit long-range electrostatics. PET-MAD's energies favour large dipoles more than r²SCAN's do, so it probably exaggerates differences between layers. The slab's free faces can set its gap. The melt's height is fixed by an assumed volume for each oxide, which the added thickness mostly repeats.", "note": "This is one small glass. Its step scatters from glass to glass by 0.6 to 1.2 V, depending on the layer, so only the mean of many is a prediction. A state's shares are as the DFT code divides it among the atoms, and another division would give other shares.", "zero_of_the_shifts": "The blank only adds HfO₂ to HfO₂, which should shift nothing, yet its vacuum step lies 0.26 ± 0.05 V from that of the stack with no layer, for an unknown cause. So the zero of these shifts is unsure by about that much, and those from the blank were mostly more negative than the measured ones.", "threshold_shift_of_all_cells_V": {"mean": -0.646, "standard_error": 0.07, "cells": 127, "mean_from_the_stack_with_no_layer": -0.382}, "r2SCAN": {"vacuum_step_hafnia_less_silica_eV": -0.671, "slab_gap_eV": 4.546, "highest_filled_state_shares": {"Si": 0.0, "O": 0.96, "Hf": 0.04, "Ca": 0.0, "Zr": 0.0}, "lowest_empty_state_shares": {"Si": 0.0, "O": 0.41, "Hf": 0.57, "Ca": 0.0, "Zr": 0.02}, "threshold_shift_V": -1.411, "largest_force_left_eV_per_angstrom": 0.057, "dopants": {"Ca": {"effective_coordination_number": 5.46, "oxygen_bond_angstrom": 2.378, "share_of_its_oxygens_on_Si": 0.64, "share_of_its_oxygens_on_Hf": 0.44}, "Zr": {"effective_coordination_number": 5.75, "oxygen_bond_angstrom": 2.1, "share_of_its_oxygens_on_Si": 0.27, "share_of_its_oxygens_on_Hf": 0.73}}, "Si_O_Si_bridges": 41, "oxygens_on_one_Si": 14, "O_O_bonds": 0}, "structure_from_the_learned_potentials": {"cell_angstrom": [10.5, 10.5, 28.0], "elements": "Si Si Si O O Si O Si O O O O O Si O Si O Si O O O Si O O Si O O O O O Si Si Si O Si Si O Si O O O O Si O Si O O O O O Si Si O O O Si Si O O O Si O O Si O O O O O O O O Hf O O O Hf O O O O O O O O O O O Hf Hf O O O O Hf O Hf Hf Hf Hf Hf O O O O Hf O Hf O Hf Hf O O O O Hf O O Hf O Hf Hf Hf O O Hf Hf O Hf Hf O O O O Hf O O O O O O O O O O O O Ca O O O Ca Ca Ca O Ca O Ca Zr O O Zr", "tags": "100000100111101010100010000011111100110000011010001111111110111101101000122212212212222111111221112121211212122211211122211221112212212111221221111111111111111111", "positions_angstrom": [[4.835, 6.806, 11.623], [4.351, 6.326, 8.649], [2.448, 8.462, 7.8], [2.838, 4.144, 5.96], [7.627, 9.33, 5.102], [5.653, 1.527, 7.549], [5.096, 0.83, 8.843], [7.677, 0.293, 5.797], [6.146, 0.677, 6.23], [8.719, 5.226, 12.042], [6.032, 5.681, 11.847], [4.045, 6.421, 10.252], [5.712, 8.145, 11.629], [7.079, 5.138, 5.902], [8.881, 9.918, 11.803], [1.261, 4.443, 6.21], [2.111, 3.923, 10.223], [0.442, 7.311, 6.151], [4.202, 9.959, 10.713], [1.574, 8.473, 6.417], [0.241, 3.421, 5.409], [9.214, 2.897, 5.725], [7.431, 3.888, 10.565], [8.537, 1.519, 5.066], [8.112, 7.9, 5.732], [5.745, 7.101, 8.49], [7.882, 7.853, 7.353], [10.353, 6.924, 7.601], [1.769, 1.931, 12.134], [8.832, 2.523, 12.3], [0.09, 7.517, 9.111], [8.588, 9.873, 10.212], [7.414, 5.464, 11.051], [0.455, 6.115, 9.89], [7.291, 6.694, 8.342], [4.309, 4.074, 6.638], [5.882, 0.188, 12.529], [8.939, 9.205, 13.359], [3.362, 9.729, 8.148], [4.557, 2.524, 6.951], [8.149, 4.062, 5.341], [8.451, 0.153, 7.214], [8.473, 1.536, 8.083], [9.44, 8.575, 9.628], [3.711, 0.238, 9.369], [7.405, 5.312, 7.494], [1.434, 8.416, 9.071], [3.285, 7.091, 7.714], [7.002, 2.208, 8.153], [9.685, 7.836, 5.298], [5.756, 9.71, 11.253], [8.957, 3.697, 11.276], [7.816, 6.465, 9.852], [4.603, 7.889, 15.268], [8.097, 6.193, 17.143], [2.693, 2.543, 10.945], [3.447, 7.859, 14.131], [8.967, 0.844, 9.523], [4.188, 2.598, 11.569], [4.376, 4.826, 8.073], [6.578, 2.739, 15.827], [10.058, 3.709, 10.104], [5.282, 6.17, 17.351], [0.817, 4.555, 9.464], [0.984, 4.418, 7.829], [2.647, 1.386, 9.713], [6.955, 9.767, 10.127], [9.368, 2.627, 7.323], [0.065, 9.112, 13.409], [7.318, 6.586, 5.168], [1.026, 5.926, 5.572], [5.529, 4.662, 5.713], [1.409, 9.699, 18.681], [3.968, 6.209, 21.112], [6.455, 0.962, 22.871], [3.968, 9.708, 21.113], [6.808, 2.614, 18.847], [6.497, 6.209, 20.914], [1.25, 6.205, 20.935], [5.348, 4.444, 19.303], [6.454, 4.46, 22.868], [3.656, 0.955, 22.932], [2.894, 2.928, 17.294], [8.895, 7.957, 22.934], [1.21, 4.455, 22.891], [6.455, 7.965, 22.864], [9.224, 2.702, 21.119], [7.86, 4.395, 18.95], [6.739, 9.652, 18.7], [4.065, 7.937, 17.392], [2.674, 7.944, 18.98], [2.48, 9.143, 16.789], [5.449, 3.052, 17.093], [6.497, 9.716, 20.91], [2.507, 6.206, 22.514], [0.017, 9.669, 17.187], [1.559, 6.253, 18.933], [9.328, 4.42, 17.483], [10.342, 0.954, 21.414], [0.98, 5.864, 15.62], [7.748, 9.707, 22.499], [2.702, 6.067, 17.084], [1.252, 9.707, 20.933], [6.229, 1.166, 15.744], [3.449, 1.374, 15.343], [2.506, 2.704, 22.514], [7.923, 2.925, 16.789], [10.339, 4.454, 21.417], [7.882, 7.934, 19.09], [7.748, 6.206, 22.501], [2.506, 9.706, 22.515], [9.224, 9.705, 21.117], [0.099, 7.963, 19.22], [2.638, 4.524, 19.211], [6.499, 2.705, 20.911], [1.409, 2.626, 18.857], [2.908, 9.359, 13.843], [7.826, 0.918, 18.687], [7.747, 2.703, 22.5], [3.655, 7.956, 22.931], [5.086, 4.458, 21.395], [4.037, 4.578, 17.774], [6.756, 6.221, 18.78], [1.252, 2.7, 20.932], [3.97, 2.707, 21.115], [9.299, 7.928, 17.514], [4.278, 1.102, 17.176], [1.87, 4.231, 14.845], [5.085, 7.96, 21.393], [5.087, 0.958, 21.394], [5.143, 9.728, 17.295], [1.211, 7.957, 22.891], [8.894, 4.453, 22.932], [0.056, 4.277, 19.265], [10.34, 7.956, 21.416], [7.816, 9.255, 16.96], [0.289, 0.957, 19.322], [9.74, 4.828, 15.459], [1.211, 0.958, 22.891], [8.897, 0.953, 22.933], [10.246, 7.646, 15.647], [9.225, 6.206, 21.122], [3.654, 4.458, 22.929], [3.844, 6.896, 12.866], [5.351, 7.965, 19.17], [0.268, 2.789, 17.133], [0.163, 6.05, 17.516], [9.037, 0.782, 16.536], [2.665, 0.792, 18.418], [0.681, 0.839, 14.994], [5.298, 1.162, 19.124], [8.0, 5.8, 14.465], [6.505, 9.497, 14.994], [10.372, 1.013, 12.824], [2.03, 7.244, 14.639], [6.352, 2.526, 12.373], [8.542, 10.438, 14.347], [3.6, 0.79, 13.064], [1.056, 9.226, 15.212], [7.967, 7.963, 13.651], [6.588, 3.645, 14.525], [1.735, 2.457, 15.601]]}, "structure_after_r2SCAN": {"cell_angstrom": [10.5, 10.5, 28.0], "elements": "Si Si Si O O Si O Si O O O O O Si O Si O Si O O O Si O O Si O O O O O Si Si Si O Si Si O Si O O O O Si O Si O O O O O Si Si O O O Si Si O O O Si O O Si O O O O O O O O Hf O O O Hf O O O O O O O O O O O Hf Hf O O O O Hf O Hf Hf Hf Hf Hf O O O O Hf O Hf O Hf Hf O O O O Hf O O Hf O Hf Hf Hf O O Hf Hf O Hf Hf O O O O Hf O O O O O O O O O O O O Ca O O O Ca Ca Ca O Ca O Ca Zr O O Zr", "tags": "100000100111101010100010000011111100110000011010001111111110111101101000122212212212222111111221112121211212122211211122211221112212212111221221111111111111111111", "positions_angstrom": [[4.906, 6.677, 11.553], [4.351, 6.326, 8.649], [2.448, 8.462, 7.8], [2.838, 4.144, 5.96], [7.627, 9.33, 5.102], [5.653, 1.527, 7.549], [5.096, 0.836, 8.844], [7.677, 0.293, 5.797], [6.146, 0.677, 6.23], [8.804, 5.135, 11.973], [6.101, 5.564, 11.727], [4.034, 6.361, 10.227], [5.735, 8.044, 11.555], [7.079, 5.138, 5.902], [8.882, 9.864, 11.702], [1.261, 4.443, 6.21], [2.181, 3.905, 10.201], [0.442, 7.311, 6.151], [4.241, 9.884, 10.662], [1.574, 8.473, 6.417], [0.241, 3.421, 5.409], [9.214, 2.897, 5.725], [7.538, 3.801, 10.482], [8.537, 1.519, 5.066], [8.112, 7.9, 5.732], [5.745, 7.101, 8.49], [7.882, 7.853, 7.353], [10.353, 6.924, 7.601], [1.853, 1.947, 12.167], [8.904, 2.419, 12.243], [0.12, 7.48, 9.112], [8.594, 9.825, 10.124], [7.505, 5.373, 10.981], [0.484, 6.078, 9.886], [7.291, 6.694, 8.342], [4.309, 4.074, 6.638], [5.982, 0.077, 12.422], [9.048, 9.043, 13.184], [3.362, 9.729, 8.148], [4.557, 2.524, 6.951], [8.149, 4.062, 5.341], [8.451, 0.153, 7.214], [8.473, 1.536, 8.083], [9.459, 8.542, 9.565], [3.722, 0.22, 9.368], [7.405, 5.312, 7.494], [1.455, 8.388, 9.08], [3.285, 7.091, 7.714], [7.002, 2.208, 8.153], [9.685, 7.836, 5.298], [5.804, 9.602, 11.16], [9.039, 3.603, 11.237], [7.871, 6.429, 9.821], [4.725, 7.742, 15.067], [8.211, 5.984, 16.848], [2.748, 2.529, 10.939], [3.547, 7.71, 13.966], [8.966, 0.829, 9.505], [4.271, 2.528, 11.47], [4.376, 4.826, 8.073], [6.697, 2.563, 15.586], [10.149, 3.628, 10.079], [5.397, 5.977, 17.084], [0.871, 4.527, 9.463], [0.984, 4.418, 7.829], [2.632, 1.331, 9.742], [6.97, 9.662, 10.001], [9.368, 2.627, 7.323], [0.172, 8.934, 13.135], [7.318, 6.586, 5.168], [1.026, 5.926, 5.572], [5.529, 4.662, 5.713], [1.544, 9.501, 18.41], [4.116, 5.999, 20.823], [6.604, 0.752, 22.582], [4.117, 9.498, 20.825], [6.94, 2.424, 18.576], [6.646, 5.999, 20.626], [1.399, 5.995, 20.647], [5.483, 4.239, 19.012], [6.603, 4.25, 22.58], [3.804, 0.745, 22.643], [3.016, 2.727, 17.018], [9.044, 7.746, 22.646], [1.358, 4.245, 22.603], [6.604, 7.755, 22.576], [9.373, 2.492, 20.831], [8.001, 4.2, 18.675], [6.874, 9.456, 18.432], [4.198, 7.756, 17.154], [2.812, 7.751, 18.724], [2.608, 8.989, 16.534], [5.572, 2.868, 16.831], [6.646, 9.506, 20.622], [2.655, 5.996, 22.226], [0.141, 9.44, 16.91], [1.694, 6.061, 18.654], [9.474, 4.201, 17.218], [10.491, 0.743, 21.126], [1.097, 5.684, 15.372], [7.896, 9.497, 22.21], [2.818, 5.888, 16.818], [1.4, 9.497, 20.645], [6.341, 1.0, 15.467], [3.584, 1.216, 15.084], [2.655, 2.494, 22.226], [8.055, 2.722, 16.524], [10.488, 4.243, 21.128], [8.018, 7.715, 18.822], [7.896, 5.996, 22.213], [2.655, 9.496, 22.227], [9.373, 9.494, 20.829], [0.24, 7.761, 18.939], [2.779, 4.33, 18.934], [6.648, 2.495, 20.623], [1.549, 2.415, 18.57], [3.022, 9.19, 13.612], [7.956, 0.725, 18.428], [7.896, 2.493, 22.212], [3.804, 7.746, 22.642], [5.235, 4.248, 21.107], [4.156, 4.383, 17.494], [6.884, 6.01, 18.497], [1.4, 2.49, 20.644], [4.119, 2.497, 20.827], [9.418, 7.725, 17.255], [4.396, 0.904, 16.92], [2.037, 4.103, 14.597], [5.234, 7.75, 21.104], [5.236, 0.748, 21.106], [5.278, 9.543, 17.031], [1.359, 7.747, 22.603], [9.042, 4.243, 22.644], [0.2, 4.067, 18.976], [10.489, 7.746, 21.128], [7.943, 9.065, 16.715], [0.418, 0.749, 19.018], [9.882, 4.605, 15.201], [1.36, 0.748, 22.603], [9.046, 0.742, 22.645], [10.296, 7.43, 15.352], [9.374, 5.995, 20.834], [3.802, 4.247, 22.641], [3.934, 6.653, 12.796], [5.492, 7.769, 18.89], [0.409, 2.588, 16.842], [0.273, 5.855, 17.254], [9.197, 0.608, 16.349], [2.802, 0.602, 18.181], [0.83, 0.651, 14.756], [5.434, 0.972, 18.838], [8.137, 5.714, 14.381], [6.616, 9.355, 14.778], [10.446, 0.876, 12.658], [2.123, 7.124, 14.467], [6.422, 2.415, 12.267], [8.718, 10.242, 14.227], [3.698, 0.628, 12.892], [1.134, 9.044, 14.972], [8.041, 7.823, 13.426], [6.688, 3.515, 14.317], [1.877, 2.304, 15.292]]}, "run_times": ["melt and quench of 2 cells with the learned potential PET-MAD, 64 runs (162 atoms): 1,955 to 5,903 s each on 4 vCPUs (AMD EPYC, Intel Xeon).", "r²SCAN relaxation, 127 runs (162 atoms): 81 to 926 s each on 16 vCPUs (AMD EPYC, Intel Xeon).", "HSE06 single point, 4 runs (162 atoms): 489 to 983 s each on 16 vCPUs (AMD EPYC, Intel Xeon)."]}